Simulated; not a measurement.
{"series": "On surfaces of GaF₃, Hhfac hands one hfac to a metal atom, and leaves with one of the surface's halogen atoms", "what_changes": "the face or the site", "about": "These values are gathered from the members' own records, and the series may have further members that aren't given here. A pair of members is compared in the methods that have both. The methods disagree on it if two put it in opposite orders, each by more than any stated margin, and it's otherwise too close to tell if one is within that margin. Signs are counted likewise. A percentage is null where the mean size is within the margin. Agreement between methods doesn't show that they're right.", "quantities": [{"quantity": "the barrier from the lowest earlier minimum on the surface to the saddle, in eV", "methods_and_checks": ["A model of a step in thermal atomic layer etching. Materials and reagents are varied systematically, so this pair needn't be a known or workable etch. A star marks what is bound to the surface. Each gas is the one written molecule, though some would condense or form dimers, as those of Al and Ga do strongly. Plane-wave PAW DFT on slabs in the DFT code, with no zero-point terms. A learned potential proposed the structures, r²SCAN+rVV10 converged them, and any other method is a single point on those. This sort missed our check against the temperatures at which chlorosilanes begin to exchange Cl for F on fluoride powders, which tests only an order. Over 14 cases, the path's highest point over the free reagent in r²SCAN+rVV10 put 16 of 22 like pairs (73%) in the measured order, where the mark was 75% and chance gives 50%. No other reagent or sort of surface was tested. Si(CH₃)₄, which doesn't react, lay above SiCl₄ on 5 of the 5 fluorides that have both values, where the mark was 5 of 6. No single step's measured barrier was found. RPBE has no dispersion term, so can put a state that dispersion binds, as it does a large adsorbed molecule, far too high. The methods' agreement is therefore also counted without it. A search with twice the effort and another seed led DFT to a highest saddle or a product over 0.1 eV lower in 8 of 28 repeated cases (by up to 1.19 eV), and to another sort of outcome in 3. On bare oxides alone, it found a lower one in 4 of 7. "], "members": [{"member": "GaF₃(01-12) at its fivefold site", "note": "F* + Hhfac → hfac* + HF. hfac is hexafluoroacetylacetonate. H goes to a terminal F that isn't bonded to that Ga atom. A learned potential found a lower route with no saddle. Its own record lists a doubt.", "r²SCAN+rVV10": 1.65, "HSE06-D3(BJ)": 1.66, "rev-vdW-DF2": 1.66, "RPBE": 1.8, "ωB97M-V": 1.63}, {"member": "GaF₃(01-12) with one added GaF₃ unit", "note": "F* + Hhfac → hfac* + HF. hfac is hexafluoroacetylacetonate. H goes to a terminal F of the same Ga atom. The path also pulls the metal atom from its site. The path starts with the metal atom's site already opened, whose barrier is unknown. No path was converged up to one of its minima, so a higher saddle may lie there. Its own record lists a doubt. It counts from the gas bound at another site.", "r²SCAN+rVV10": 1.48, "HSE06-D3(BJ)": 1.26, "rev-vdW-DF2": 1.16, "RPBE": 0.62, "ωB97M-V": 1.38}], "agreement": {"margin": 0.03, "all methods but RPBE": {"on_each_member's_sign": {"agree": 2, "disagree": 0}, "on_each_pair's_order": {"agree": 1, "disagree": 0}}, "all methods": {"on_each_member's_sign": {"agree": 2, "disagree": 0}, "on_each_pair's_order": {"agree": 1, "disagree": 0}}, "HSE06-D3(BJ) against r²SCAN+rVV10": {"on_each_member's_sign": {"agree": 2, "disagree": 0}, "on_each_pair's_order": {"agree": 1, "disagree": 0}, "mean_difference": -0.105, "mean_absolute_difference_as_percent_of_the_mean_size": 7.3, "mean_absolute_difference_in_changes_between_members_as_percent_of_their_mean_size": 135.3}, "rev-vdW-DF2 against r²SCAN+rVV10": {"on_each_member's_sign": {"agree": 2, "disagree": 0}, "on_each_pair's_order": {"agree": 1, "disagree": 0}, "mean_difference": -0.155, "mean_absolute_difference_as_percent_of_the_mean_size": 10.5, "mean_absolute_difference_in_changes_between_members_as_percent_of_their_mean_size": 194.1}, "ωB97M-V against r²SCAN+rVV10": {"on_each_member's_sign": {"agree": 2, "disagree": 0}, "on_each_pair's_order": {"agree": 1, "disagree": 0}, "mean_difference": -0.06, "mean_absolute_difference_as_percent_of_the_mean_size": 3.8, "mean_absolute_difference_in_changes_between_members_as_percent_of_their_mean_size": 47.1}, "RPBE against r²SCAN+rVV10": {"on_each_member's_sign": {"agree": 2, "disagree": 0}, "on_each_pair's_order": {"agree": 1, "disagree": 0}, "mean_difference": -0.355, "mean_absolute_difference_as_percent_of_the_mean_size": 32.3, "mean_absolute_difference_in_changes_between_members_as_percent_of_their_mean_size": 594.1}}}, {"quantity": "the largest rise on the whole way from the reactants to the products, any desorption included, in eV", "methods_and_checks": ["A model of a step in thermal atomic layer etching. Materials and reagents are varied systematically, so this pair needn't be a known or workable etch. A star marks what is bound to the surface. Each gas is the one written molecule, though some would condense or form dimers, as those of Al and Ga do strongly. Plane-wave PAW DFT on slabs in the DFT code, with no zero-point terms. A learned potential proposed the structures, r²SCAN+rVV10 converged them, and any other method is a single point on those. This sort missed our check against the temperatures at which chlorosilanes begin to exchange Cl for F on fluoride powders, which tests only an order. Over 14 cases, the path's highest point over the free reagent in r²SCAN+rVV10 put 16 of 22 like pairs (73%) in the measured order, where the mark was 75% and chance gives 50%. No other reagent or sort of surface was tested. Si(CH₃)₄, which doesn't react, lay above SiCl₄ on 5 of the 5 fluorides that have both values, where the mark was 5 of 6. No single step's measured barrier was found. RPBE has no dispersion term, so can put a state that dispersion binds, as it does a large adsorbed molecule, far too high. The methods' agreement is therefore also counted without it. A search with twice the effort and another seed led DFT to a highest saddle or a product over 0.1 eV lower in 8 of 28 repeated cases (by up to 1.19 eV), and to another sort of outcome in 3. On bare oxides alone, it found a lower one in 4 of 7. "], "members": [{"member": "GaF₃(01-12) at its fivefold site", "note": "F* + Hhfac → hfac* + HF. hfac is hexafluoroacetylacetonate. H goes to a terminal F that isn't bonded to that Ga atom. A learned potential found a lower route with no saddle. Its own record lists a doubt.", "r²SCAN+rVV10": 1.65, "HSE06-D3(BJ)": 1.66, "rev-vdW-DF2": 1.66, "RPBE": 1.8, "ωB97M-V": 1.63}, {"member": "GaF₃(01-12) with one added GaF₃ unit", "note": "F* + Hhfac → hfac* + HF. hfac is hexafluoroacetylacetonate. H goes to a terminal F of the same Ga atom. The path also pulls the metal atom from its site. The path starts with the metal atom's site already opened, whose barrier is unknown. No path was converged up to one of its minima, so a higher saddle may lie there. Its own record lists a doubt. It counts from the gas bound at another site.", "r²SCAN+rVV10": 1.48, "HSE06-D3(BJ)": 1.26, "rev-vdW-DF2": 1.16, "RPBE": 0.66, "ωB97M-V": 1.38}], "agreement": {"margin": 0.03, "all methods but RPBE": {"on_each_member's_sign": {"agree": 2, "disagree": 0}, "on_each_pair's_order": {"agree": 1, "disagree": 0}}, "all methods": {"on_each_member's_sign": {"agree": 2, "disagree": 0}, "on_each_pair's_order": {"agree": 1, "disagree": 0}}, "HSE06-D3(BJ) against r²SCAN+rVV10": {"on_each_member's_sign": {"agree": 2, "disagree": 0}, "on_each_pair's_order": {"agree": 1, "disagree": 0}, "mean_difference": -0.105, "mean_absolute_difference_as_percent_of_the_mean_size": 7.3, "mean_absolute_difference_in_changes_between_members_as_percent_of_their_mean_size": 135.3}, "rev-vdW-DF2 against r²SCAN+rVV10": {"on_each_member's_sign": {"agree": 2, "disagree": 0}, "on_each_pair's_order": {"agree": 1, "disagree": 0}, "mean_difference": -0.155, "mean_absolute_difference_as_percent_of_the_mean_size": 10.5, "mean_absolute_difference_in_changes_between_members_as_percent_of_their_mean_size": 194.1}, "ωB97M-V against r²SCAN+rVV10": {"on_each_member's_sign": {"agree": 2, "disagree": 0}, "on_each_pair's_order": {"agree": 1, "disagree": 0}, "mean_difference": -0.06, "mean_absolute_difference_as_percent_of_the_mean_size": 3.8, "mean_absolute_difference_in_changes_between_members_as_percent_of_their_mean_size": 47.1}, "RPBE against r²SCAN+rVV10": {"on_each_member's_sign": {"agree": 2, "disagree": 0}, "on_each_pair's_order": {"agree": 1, "disagree": 0}, "mean_difference": -0.335, "mean_absolute_difference_as_percent_of_the_mean_size": 31.0, "mean_absolute_difference_in_changes_between_members_as_percent_of_their_mean_size": 570.6}}}, {"quantity": "the saddle's energy from the gas, in eV", "methods_and_checks": ["A model of a step in thermal atomic layer etching. Materials and reagents are varied systematically, so this pair needn't be a known or workable etch. A star marks what is bound to the surface. Each gas is the one written molecule, though some would condense or form dimers, as those of Al and Ga do strongly. Plane-wave PAW DFT on slabs in the DFT code, with no zero-point terms. A learned potential proposed the structures, r²SCAN+rVV10 converged them, and any other method is a single point on those. This sort missed our check against the temperatures at which chlorosilanes begin to exchange Cl for F on fluoride powders, which tests only an order. Over 14 cases, the path's highest point over the free reagent in r²SCAN+rVV10 put 16 of 22 like pairs (73%) in the measured order, where the mark was 75% and chance gives 50%. No other reagent or sort of surface was tested. Si(CH₃)₄, which doesn't react, lay above SiCl₄ on 5 of the 5 fluorides that have both values, where the mark was 5 of 6. No single step's measured barrier was found. RPBE has no dispersion term, so can put a state that dispersion binds, as it does a large adsorbed molecule, far too high. The methods' agreement is therefore also counted without it. A search with twice the effort and another seed led DFT to a highest saddle or a product over 0.1 eV lower in 8 of 28 repeated cases (by up to 1.19 eV), and to another sort of outcome in 3. On bare oxides alone, it found a lower one in 4 of 7. "], "members": [{"member": "GaF₃(01-12) at its fivefold site", "note": "F* + Hhfac → hfac* + HF. hfac is hexafluoroacetylacetonate. H goes to a terminal F that isn't bonded to that Ga atom. A learned potential found a lower route with no saddle. Its own record lists a doubt.", "r²SCAN+rVV10": -0.08, "HSE06-D3(BJ)": 0.29, "rev-vdW-DF2": 0.37, "RPBE": 1.74, "ωB97M-V": 0.02}, {"member": "GaF₃(01-12) with one added GaF₃ unit", "note": "F* + Hhfac → hfac* + HF. hfac is hexafluoroacetylacetonate. H goes to a terminal F of the same Ga atom. The path also pulls the metal atom from its site. The path starts with the metal atom's site already opened, whose barrier is unknown. No path was converged up to one of its minima, so a higher saddle may lie there. Its own record lists a doubt.", "r²SCAN+rVV10": -0.27, "HSE06-D3(BJ)": -0.1, "rev-vdW-DF2": -0.14, "RPBE": 0.66, "ωB97M-V": -0.25}], "agreement": {"margin": 0.03, "all methods but RPBE": {"on_each_member's_sign": {"agree": 1, "disagree": 1}, "on_each_pair's_order": {"agree": 1, "disagree": 0}}, "all methods": {"on_each_member's_sign": {"agree": 0, "disagree": 2}, "on_each_pair's_order": {"agree": 1, "disagree": 0}}, "HSE06-D3(BJ) against r²SCAN+rVV10": {"on_each_member's_sign": {"agree": 1, "disagree": 1}, "on_each_pair's_order": {"agree": 1, "disagree": 0}, "mean_difference": 0.27, "mean_absolute_difference_as_percent_of_the_mean_size": 154.3, "mean_absolute_difference_in_changes_between_members_as_percent_of_their_mean_size": 105.3}, "rev-vdW-DF2 against r²SCAN+rVV10": {"on_each_member's_sign": {"agree": 1, "disagree": 1}, "on_each_pair's_order": {"agree": 1, "disagree": 0}, "mean_difference": 0.29, "mean_absolute_difference_as_percent_of_the_mean_size": 165.7, "mean_absolute_difference_in_changes_between_members_as_percent_of_their_mean_size": 168.4}, "ωB97M-V against r²SCAN+rVV10": {"on_each_member's_sign": {"agree": 1, "disagree": 0, "too_close_to_tell": 1}, "on_each_pair's_order": {"agree": 1, "disagree": 0}, "mean_difference": 0.06, "mean_absolute_difference_as_percent_of_the_mean_size": 34.3, "mean_absolute_difference_in_changes_between_members_as_percent_of_their_mean_size": 42.1}, "RPBE against r²SCAN+rVV10": {"on_each_member's_sign": {"agree": 0, "disagree": 2}, "on_each_pair's_order": {"agree": 1, "disagree": 0}, "mean_difference": 1.38, "mean_absolute_difference_as_percent_of_the_mean_size": 785.7, "mean_absolute_difference_in_changes_between_members_as_percent_of_their_mean_size": 468.4}}}, {"quantity": "the adsorption energy, in eV", "methods_and_checks": ["A model of a step in thermal atomic layer etching. Materials and reagents are varied systematically, so this pair needn't be a known or workable etch. A star marks what is bound to the surface. Each gas is the one written molecule, though some would condense or form dimers, as those of Al and Ga do strongly. Plane-wave PAW DFT on slabs in the DFT code, with no zero-point terms. A learned potential proposed the structures, r²SCAN+rVV10 converged them, and any other method is a single point on those. This sort missed our check against the temperatures at which chlorosilanes begin to exchange Cl for F on fluoride powders, which tests only an order. Over 14 cases, the path's highest point over the free reagent in r²SCAN+rVV10 put 16 of 22 like pairs (73%) in the measured order, where the mark was 75% and chance gives 50%. No other reagent or sort of surface was tested. Si(CH₃)₄, which doesn't react, lay above SiCl₄ on 5 of the 5 fluorides that have both values, where the mark was 5 of 6. No single step's measured barrier was found. RPBE has no dispersion term, so can put a state that dispersion binds, as it does a large adsorbed molecule, far too high. The methods' agreement is therefore also counted without it. A search with twice the effort and another seed led DFT to a highest saddle or a product over 0.1 eV lower in 8 of 28 repeated cases (by up to 1.19 eV), and to another sort of outcome in 3. On bare oxides alone, it found a lower one in 4 of 7. "], "members": [{"member": "GaF₃(01-12) at its fivefold site", "note": "F* + Hhfac → hfac* + HF. hfac is hexafluoroacetylacetonate. Its own record lists a doubt.", "r²SCAN+rVV10": -1.72, "HSE06-D3(BJ)": -1.36, "rev-vdW-DF2": -1.29, "RPBE": -0.06, "ωB97M-V": -1.61}, {"member": "GaF₃(01-12) with one added GaF₃ unit", "note": "F* + Hhfac → hfac* + HF. hfac is hexafluoroacetylacetonate. Its own record lists a doubt.", "r²SCAN+rVV10": -1.75, "HSE06-D3(BJ)": -1.36, "rev-vdW-DF2": -1.3, "RPBE": 0.04, "ωB97M-V": -1.63}], "agreement": {"margin": 0.03, "all methods but RPBE": {"on_each_member's_sign": {"agree": 2, "disagree": 0}, "on_each_pair's_order": {"agree": 0, "disagree": 0, "too_close_to_tell": 1}}, "all methods": {"on_each_member's_sign": {"agree": 1, "disagree": 1}, "on_each_pair's_order": {"agree": 0, "disagree": 0, "too_close_to_tell": 1}}, "HSE06-D3(BJ) against r²SCAN+rVV10": {"on_each_member's_sign": {"agree": 2, "disagree": 0}, "on_each_pair's_order": {"agree": 0, "disagree": 0, "too_close_to_tell": 1}, "mean_difference": 0.375, "mean_absolute_difference_as_percent_of_the_mean_size": 21.6, "mean_absolute_difference_in_changes_between_members_as_percent_of_their_mean_size": 100.0}, "rev-vdW-DF2 against r²SCAN+rVV10": {"on_each_member's_sign": {"agree": 2, "disagree": 0}, "on_each_pair's_order": {"agree": 0, "disagree": 0, "too_close_to_tell": 1}, "mean_difference": 0.44, "mean_absolute_difference_as_percent_of_the_mean_size": 25.4, "mean_absolute_difference_in_changes_between_members_as_percent_of_their_mean_size": 66.7}, "ωB97M-V against r²SCAN+rVV10": {"on_each_member's_sign": {"agree": 2, "disagree": 0}, "on_each_pair's_order": {"agree": 0, "disagree": 0, "too_close_to_tell": 1}, "mean_difference": 0.115, "mean_absolute_difference_as_percent_of_the_mean_size": 6.6, "mean_absolute_difference_in_changes_between_members_as_percent_of_their_mean_size": 33.3}, "RPBE against r²SCAN+rVV10": {"on_each_member's_sign": {"agree": 1, "disagree": 1}, "on_each_pair's_order": {"agree": 0, "disagree": 0, "too_close_to_tell": 1}, "mean_difference": 1.73, "mean_absolute_difference_as_percent_of_the_mean_size": 99.4, "mean_absolute_difference_in_changes_between_members_as_percent_of_their_mean_size": 433.3}}}, {"quantity": "the reaction energy, in eV", "methods_and_checks": ["A model of a step in thermal atomic layer etching. Materials and reagents are varied systematically, so this pair needn't be a known or workable etch. A star marks what is bound to the surface. Each gas is the one written molecule, though some would condense or form dimers, as those of Al and Ga do strongly. Plane-wave PAW DFT on slabs in the DFT code, with no zero-point terms. A learned potential proposed the structures, r²SCAN+rVV10 converged them, and any other method is a single point on those. This sort missed our check against the temperatures at which chlorosilanes begin to exchange Cl for F on fluoride powders, which tests only an order. Over 14 cases, the path's highest point over the free reagent in r²SCAN+rVV10 put 16 of 22 like pairs (73%) in the measured order, where the mark was 75% and chance gives 50%. No other reagent or sort of surface was tested. Si(CH₃)₄, which doesn't react, lay above SiCl₄ on 5 of the 5 fluorides that have both values, where the mark was 5 of 6. No single step's measured barrier was found. RPBE has no dispersion term, so can put a state that dispersion binds, as it does a large adsorbed molecule, far too high. The methods' agreement is therefore also counted without it. A search with twice the effort and another seed led DFT to a highest saddle or a product over 0.1 eV lower in 8 of 28 repeated cases (by up to 1.19 eV), and to another sort of outcome in 3. On bare oxides alone, it found a lower one in 4 of 7. "], "members": [{"member": "GaF₃(01-12) at its fivefold site", "note": "F* + Hhfac → hfac* + HF. hfac is hexafluoroacetylacetonate. Its own record lists a doubt.", "r²SCAN+rVV10": -1.08, "HSE06-D3(BJ)": -0.71, "rev-vdW-DF2": -0.61, "RPBE": 0.7, "ωB97M-V": -1.04}, {"member": "GaF₃(01-12) with one added GaF₃ unit", "note": "F* + Hhfac → hfac* + HF. hfac is hexafluoroacetylacetonate. The surface after is in the lowest form that was found with the ligand on that atom, and not the path's own. In that form the metal atom has moved by 1.8 Å, and the value includes that. Its own record lists a doubt.", "r²SCAN+rVV10": -0.55, "rev-vdW-DF2": -0.48, "RPBE": 0.12, "HSE06-D3(BJ)": -0.49, "ωB97M-V": -0.58}], "agreement": {"margin": 0.03, "all methods but RPBE": {"on_each_member's_sign": {"agree": 2, "disagree": 0}, "on_each_pair's_order": {"agree": 1, "disagree": 0}}, "all methods": {"on_each_member's_sign": {"agree": 0, "disagree": 2}, "on_each_pair's_order": {"agree": 0, "disagree": 1}}, "HSE06-D3(BJ) against r²SCAN+rVV10": {"on_each_member's_sign": {"agree": 2, "disagree": 0}, "on_each_pair's_order": {"agree": 1, "disagree": 0}, "mean_difference": 0.215, "mean_absolute_difference_as_percent_of_the_mean_size": 26.4, "mean_absolute_difference_in_changes_between_members_as_percent_of_their_mean_size": 58.5}, "rev-vdW-DF2 against r²SCAN+rVV10": {"on_each_member's_sign": {"agree": 2, "disagree": 0}, "on_each_pair's_order": {"agree": 1, "disagree": 0}, "mean_difference": 0.27, "mean_absolute_difference_as_percent_of_the_mean_size": 33.1, "mean_absolute_difference_in_changes_between_members_as_percent_of_their_mean_size": 75.5}, "ωB97M-V against r²SCAN+rVV10": {"on_each_member's_sign": {"agree": 2, "disagree": 0}, "on_each_pair's_order": {"agree": 1, "disagree": 0}, "mean_difference": 0.005, "mean_absolute_difference_as_percent_of_the_mean_size": 4.3, "mean_absolute_difference_in_changes_between_members_as_percent_of_their_mean_size": 13.2}, "RPBE against r²SCAN+rVV10": {"on_each_member's_sign": {"agree": 0, "disagree": 2}, "on_each_pair's_order": {"agree": 0, "disagree": 1}, "mean_difference": 1.23, "mean_absolute_difference_as_percent_of_the_mean_size": 150.3, "mean_absolute_difference_in_changes_between_members_as_percent_of_their_mean_size": 209.4}}}]}